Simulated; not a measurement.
{"formula": "DyNi4B", "space_group": "P6/mmm", "property": "electron–phonon coupling and superconductivity", "method": {"name": "Harmonic phonons and their coupling to the electrons by linear response in r²SCAN, without spin–orbit coupling, and then the isotropic Eliashberg equations, with an assumed μ* of 0.13, the conventional value (arXiv:cond-mat/9604124), which we take at the phonons' root mean square energy", "program": "our DFT code", "known_error": "In our tests on 39 superconductors it gave 0.3 to 5.5 times the measured transition temperature, and typically 1.3 times, on 20 its λ was typically 1.5 times the value inferred from experiment, and a few metals that hardly superconduct, or don't, got transitions of up to 12 K, but no crystal in those tests has 4f moments."}, "notes": ["The mesh of phonons stands for a supercell 14 Å wide. The electrons' smearing of 0.4 eV, with which the phonons were calculated, can hide a weak charge-density wave. For the sums over the Fermi surface, the phonons and their coupling were interpolated onto a much denser mesh.", "The 4f moments of Dy, which would break the pairs and could remove any transition, are left out.", "A transition temperature of zero means that none was found down to 0.1 K.", "The remaining notes are on the crystal's structure and ground state.", "Dy is calculated as trivalent, with its 4f electrons held in the core, so their moment and levels are left out. Its PAW file is pslibrary's, regenerated with an added f projector that was set by agreement with VASP."], "caution": "Some of these results are doubtful; see the notes after them.", "structure": {"cell": {"a": 4.93, "c": 6.88}, "sites": [["Dy", "1a", 0, 0, 0], ["Dy", "1b", 0, 0, 0.5], ["Ni", "2c", "1/3", "2/3", 0], ["Ni", "6i", 0.5, 0, 0.2915], ["B", "2d", "1/3", "2/3", 0.5]], "relaxed_in": "r²SCAN", "starting_structure": "a calculated one from the Materials Project"}, "values": {"electron_phonon_coupling_lambda": 0.23, "lambda_by_the_element_that_moves": {"Dy": 0.06, "Ni": 0.15, "B": 0.02}, "three_lowest_branches_share_of_lambda_percent": 16, "most_strongly_coupled_share_of_the_zone_that_gives_half_of_lambda_percent": 42, "superconducting_temperature_without_4f_moments_K": 0.0, "superconducting_temperature_at_other_mu_star_without_4f_moments_K": {"0.10": 0, "0.16": 0}, "superconducting_temperature_anisotropic_without_4f_moments_K": 0.0, "sommerfeld_coefficient_with_phonon_enhancement_mJ_per_K2_per_mol_of_formula_units": 6.2, "states_of_both_spins_at_fermi_level_per_eV_per_atom": 0.36, "plasma_energy_eV": 3.7, "root_mean_square_fermi_speed_1e6_m_per_s": 0.42, "coupling_weighted_logarithmic_mean_phonon_energy_meV": 18, "coupling_weighted_root_mean_square_phonon_energy_meV": 26, "lambda_times_mean_square_phonon_energy_meV2": 160, "phonon_energy_below_which_half_of_lambda_lies_meV": 17, "highest_phonon_energy_meV": 79}, "ground_state": {"method": "r²SCAN", "program": "our DFT code", "energy_above_hull_meV_per_atom": 0, "magnetic_order_without_4f_moments": "none"}, "notes_on_the_results": {"notes": ["With an eighth of the points on the mesh for the Fermi surface, λ comes out 2% lower. The full mesh's density of states is within 3% of the converged one. The phonons' own mesh wasn't refined. At q = (0.5, 0, 0) and q = (0.5, 0, 0.5) in the reciprocal axes of the cell that is given, where a distortion would double the primitive cell, the phonons are merely interpolated, so an instability there could be missed."]}, "run_times": {"this_property": ["Our DFT code, r²SCAN single point, 2 runs (12 atoms): 10 s (100 k-points) and 25 s (700 k-points) on 4 vCPUs (Intel Xeon).", "Our DFT code, r²SCAN relaxation (12 atoms, 384 k-points, 2 steps): 8 s on 16 vCPUs (Intel Xeon).", "Our DFT code, r²SCAN DFPT electron–phonon coupling with its ground state, Boltzmann resistivity and Eliashberg equations (12 atoms, 144 k-points, 18-point q-mesh, 3,888-point fine k- and q-mesh): 26 min on 60 vCPUs (Intel Xeon).", "Together these used 26 vCPU-hours."]}}